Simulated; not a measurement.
{"formula": "CsF", "space_group": "Fm-3m", "property": "the electronic and static permittivities, Born charges and optical vibrations at Γ", "method": {"name": "the dielectric response, starting from the crystal as relaxed in r²SCANh", "program": "our DFT code", "run_in": "r²SCANh", "as_run": ["Our DFT code calculated the response to a field and the vibrations at Γ by perturbation theory in r²SCANh, for the relaxed crystal."], "by_quantity": ["birefringence: r²SCANh, of the electrons alone, at long wavelengths; in size", "refractive index: r²SCANh, of the electrons alone, at long wavelengths"], "in_general": "Perturbation theory gives the electronic permittivity and, except in most magnets, the Born charges. Where it can't take the ground state's functional, another stands in. Harmonic vibrations give the ions' part. Against measurements, r²SCAN's electronic permittivity was typically 5% off (HSE06's 2%), at worst 31% high or 66% low, and the top frequency 3%. Across 120 crystals, r²SCAN's static permittivity was typically 4% off below 20, and 21% above. Our DFT code gives the electrons' response and force constants. A repeat uses VASP. Our own scripts take slopes where runs give only forces or Berry phases, impose symmetry and sum rules, find the modes, and apply Gonze and Lee's formulas."}, "notes": ["Our DFT code calculated the response to a field and the vibrations at Γ by perturbation theory in r²SCANh, for the relaxed crystal."], "structure": {"cell": {"a": 6.001}, "sites": [["Cs", "4a", 0, 0, 0], ["F", "4b", 0.5, 0.5, 0.5]], "relaxed_in": "r²SCANh", "starting_structure": "a measured one from the Crystallography Open Database"}, "values": {"electronic_permittivity": 2.24, "static_permittivity": 8.2, "refractive_index": 1.496, "birefringence": 0, "lowest_optical_vibration_at_Γ_in_cm⁻¹": 125, "highest_vibration_at_Γ_without_the_longitudinal_shift_in_cm⁻¹": 125, "highest_vibration_at_Γ_with_the_longitudinal_shift_in_cm⁻¹": 240}, "notes_on_the_results": {"notes": ["Electronic permittivity ε∞, with the ions held: 2.24. Well below the gap and above the vibrations, the mean gives a refractive index of 1.496.", "Born charges in e, as means over directions: Cs +1.31, F −1.31.", "Static permittivity, with the ions free and the cell held: 8.23. The ions' part comes from the vibration at 125 cm⁻¹, whose kinetic energy is 87% F and 13% Cs.", "Optical vibrations at Γ, without the longitudinal shift, in cm⁻¹: 125* (×3). Those marked * are infrared-active. With the field that a long polar wave brings, the highest frequency in any direction is 240 cm⁻¹."]}, "run_times": {"this_calculation": ["Our DFT code, r²SCANh DFPT Γ-point phonons with their ground state (2 atoms, 6×6×6 k-mesh): 2.4 min on 16 vCPUs (Intel Xeon).", "Our DFT code, r²SCANh single point (2 atoms, 4×4×4 k-mesh): 8 s on 16 vCPUs (Intel Xeon).", "Our DFT code, r²SCANh DFPT permittivity and Born charges with their ground state (2 atoms, 4×4×4 k-mesh): 4 s on 16 vCPUs (AMD EPYC).", "Together these used 41 vCPU-minutes."]}}